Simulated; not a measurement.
{"series": "Loss of NEtMe from Sb(NEtMe)Z2 as a radical, in the gas", "what_changes": "the ligand Z, which stays", "about": "These values are gathered from the members' own records, and the series may have further members that aren't given here. A pair of members is compared in the methods that have both. The methods disagree on it if two put it in opposite orders, each by more than any stated margin, and it's otherwise too close to tell if one is within that margin. Signs are counted likewise. A percentage is null where the mean size is within the margin. Agreement between methods doesn't show that they're right.", "quantities": [{"quantity": "the reaction's enthalpy at 298 K, in kJ/mol", "methods_and_checks": ["Single points, in Gaussian bases, on PBE0-D3(BJ) structures, with shared vibrational and spin–orbit terms. CCSD(T) is in a triple-zeta basis, with MP2's correction to quadruple zeta. A member may never have been made. The check that follows covers only the members that are marked as within it. On 36 measured main-group bond enthalpies (nearly all to H, halogens or alkyls, and none of them to Ga or In), ωB97M-V is off by a mean of 10 kJ/mol (3.1%), and passes the marks that were set beforehand."], "members": [{"member": "SbH2(NEtMe) (Z = H)", "ωB97M-V": 197.7, "PBE0-D3(BJ)": 191.2, "r²SCAN-D4": 177.1, "ωB97M(2)": 209.3, "CCSD(T)": 205.6}, {"member": "SbMe2(NEtMe) (Z = Me)", "ωB97M-V": 217.1, "PBE0-D3(BJ)": 207.8, "r²SCAN-D4": 194.2, "ωB97M(2)": 228.3, "CCSD(T)": 224.9}, {"member": "SbCl2(NEtMe) (Z = Cl)", "ωB97M-V": 230.4, "PBE0-D3(BJ)": 223.6, "r²SCAN-D4": 212.2, "ωB97M(2)": 244.2, "CCSD(T)": 240.5}, {"member": "Sb(NEtMe)3 (Z = NEtMe, ethylmethylamido)", "ωB97M-V": 230.3, "PBE0-D3(BJ)": 218.0, "r²SCAN-D4": 203.9, "ωB97M(2)": 239.1, "CCSD(T)": 237.6}], "agreement": {"margin": 4.0, "all methods": {"on_each_member's_sign": {"agree": 4, "disagree": 0}, "on_each_pair's_order": {"agree": 5, "disagree": 0, "too_close_to_tell": 1}}, "PBE0-D3(BJ) against ωB97M-V": {"on_each_member's_sign": {"agree": 4, "disagree": 0}, "on_each_pair's_order": {"agree": 5, "disagree": 0, "too_close_to_tell": 1}, "mean_difference": -8.73, "mean_absolute_difference_as_percent_of_the_mean_size": 4.0, "mean_absolute_difference_in_changes_between_members_as_percent_of_their_mean_size": 17.9}, "r²SCAN-D4 against ωB97M-V": {"on_each_member's_sign": {"agree": 4, "disagree": 0}, "on_each_pair's_order": {"agree": 5, "disagree": 0, "too_close_to_tell": 1}, "mean_difference": -22.0, "mean_absolute_difference_as_percent_of_the_mean_size": 10.1, "mean_absolute_difference_in_changes_between_members_as_percent_of_their_mean_size": 24.2}, "ωB97M(2) against ωB97M-V": {"on_each_member's_sign": {"agree": 4, "disagree": 0}, "on_each_pair's_order": {"agree": 5, "disagree": 0, "too_close_to_tell": 1}, "mean_difference": 11.4, "mean_absolute_difference_as_percent_of_the_mean_size": 5.2, "mean_absolute_difference_in_changes_between_members_as_percent_of_their_mean_size": 13.8}, "CCSD(T) against ωB97M-V": {"on_each_member's_sign": {"agree": 4, "disagree": 0}, "on_each_pair's_order": {"agree": 5, "disagree": 0, "too_close_to_tell": 1}, "mean_difference": 8.27, "mean_absolute_difference_as_percent_of_the_mean_size": 3.8, "mean_absolute_difference_in_changes_between_members_as_percent_of_their_mean_size": 7.6}}}, {"quantity": "the length of the bond that breaks, in Å", "methods_and_checks": ["Relaxed in PBE0-D3(BJ), in the DFT code. On 33 measured gas-phase bond lengths, PBE0-D3(BJ) is off by a mean of 0.009 Å (0.5%), and passes the marks that were set beforehand."], "members": [{"member": "SbH2(NEtMe) (Z = H)", "PBE0-D3(BJ)": 2.03}, {"member": "SbMe2(NEtMe) (Z = Me)", "PBE0-D3(BJ)": 2.038}, {"member": "SbCl2(NEtMe) (Z = Cl)", "PBE0-D3(BJ)": 1.985}, {"member": "Sb(NEtMe)3 (Z = NEtMe, ethylmethylamido)", "PBE0-D3(BJ)": 2.042}]}]}